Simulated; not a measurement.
{"formula": "SrBi4S7", "space_group": "Cm", "property": "phonon spectrum", "method": {"name": "harmonic phonons by finite displacements in r²SCAN+rVV10", "program": "Our DFT code for the forces and phonopy 4.13 for the interpolation, with our own scripts for the force constants and sums", "known_error": "In our tests of r²SCAN, 11 of 136 crystals with a measured structure had an imaginary mode, and in 7 crystals whose lowest mode was at 20i to 73i cm⁻¹, VASP's lay within 9 cm⁻¹ of it."}, "notes": ["The force constants are from frozen waves at 6 distinct wavevectors, on a superlattice that is at least 8 Å across.", "The LO–TO splitting is from Born charges and ε∞ found by perturbation theory in our DFT code with r²SCAN.", "The optical frequencies at Γ are without the shift of the longitudinal modes.", "The zone's boundary is listed only where a wave doubles the cell.", "The dispersion's lines are in the reciprocal axes of the conventional cell, and run from Γ up to the wave that doubles the primitive cell. A point with * is interpolated, which is least sure for the lowest branches, and can make a real mode imaginary. At ζ = 0 the longitudinal modes have their shift for that direction. On a superlattice under 10 Å across, a low mode with * can be off by half or more, as one was in our test of HfVGe.", "A negative frequency is an imaginary one.", "Wavevectors q are in the reciprocal axes of the conventional cell.", "The vibrations are calculated without spin–orbit coupling, which can shift them with such heavy atoms.", "The remaining notes are on the crystal's structure and ground state.", "Without spin–orbit coupling, the gap in r²SCAN+rVV10 of a compound of Pb, Bi or Po can be far wider than the real one, as it is in PbTe and Bi₂Te₃.", "With spin–orbit coupling a gap in r²SCAN+rVV10 is usually too narrow, so it needn't be nearer the real one than the gap without."], "caution": "Some of these results are doubtful; see the notes after them.", "values": {"has_imaginary_modes": true, "most_imaginary_frequency_cm-1": -14, "most_imaginary_at": "q = (0, 0, 1/2)", "highest_frequency_cm-1": 297, "optical_frequencies_at_gamma_cm-1": [9, 31, 42, 44, 49, 59, 69, 71, 72, 92, 94, 108, 110, 145, 145, 156, 164, 179, 188, 189, 198, 212, 219, 224, 230, 235, 239, 243, 251, 269, 272, 281, 291], "highest_longitudinal_frequency_at_gamma_cm-1": 297, "frequencies_at_zone_boundary_cm-1": {"q = (0, 0, 1/2)": [-14, 22, 22, 25, 34, 39, 44, 48, 55, 71, 71, 77, 85, 94, 107, 123, 144, 145, 148, 179, 189, 190, 197, 213, 219, 224, 227, 235, 236, 241, 251, 266, 269, 273, 283, 295], "q = (1, 0, 0)": [20, 25, 33, 35, 37, 42, 44, 53, 62, 70, 81, 81, 90, 113, 122, 132, 140, 150, 174, 174, 179, 187, 188, 207, 217, 219, 222, 228, 236, 239, 251, 263, 269, 279, 283, 293], "q = (1, 0, 1/2)": [21, 21, 35, 35, 36, 43, 44, 48, 65, 72, 77, 81, 94, 112, 123, 134, 138, 150, 165, 178, 180, 187, 191, 206, 213, 219, 223, 228, 236, 240, 249, 261, 270, 277, 289, 291], "q = (1/2, 1/2, 1/2)": [22, 42, 46, 48, 53, 53, 55, 63, 70, 77, 86, 98, 106, 116, 124, 136, 141, 149, 170, 171, 185, 190, 194, 207, 212, 217, 219, 221, 229, 237, 242, 243, 256, 260, 267, 287], "q = (1/2, 1/2, 0)": [27, 41, 46, 50, 53, 55, 61, 64, 65, 80, 85, 96, 107, 116, 124, 135, 141, 152, 167, 174, 184, 189, 198, 208, 211, 212, 221, 222, 231, 233, 242, 247, 253, 261, 269, 285]}, "dispersion_cm-1": {"(ζ, 0, 0)": {"ζ = 0": [0, 0, 0, 9, 32, 42, 44, 54, 65, 69, 71, 72, 92, 94, 110, 134, 145, 145, 160, 179, 184, 188, 189, 198, 219, 224, 229, 235, 239, 243, 251, 268, 271, 272, 284, 293], "ζ = 1/2*": [15, 18, 27, 34, 39, 43, 45, 49, 55, 65, 75, 78, 94, 109, 111, 138, 142, 144, 169, 178, 179, 187, 189, 201, 219, 223, 224, 232, 236, 241, 252, 265, 270, 276, 284, 294], "ζ = 1": [20, 25, 33, 35, 37, 42, 44, 53, 62, 70, 81, 81, 90, 113, 122, 132, 140, 150, 174, 174, 179, 187, 188, 207, 217, 219, 222, 228, 236, 239, 251, 263, 269, 279, 283, 293]}, "(0, ζ, 0)": {"ζ = 0": [0, 0, 0, 21, 31, 42, 44, 49, 59, 69, 71, 75, 92, 108, 110, 129, 145, 156, 164, 172, 188, 189, 198, 212, 218, 224, 230, 233, 239, 243, 251, 269, 269, 272, 281, 291], "ζ = 1/12*": [-5, 11, 27, 32, 35, 47, 48, 52, 60, 69, 71, 82, 90, 108, 111, 137, 145, 157, 166, 176, 187, 190, 198, 211, 215, 222, 228, 231, 239, 242, 249, 268, 268, 270, 278, 290], "ζ = 1/2*": [27, 41, 45, 49, 52, 57, 61, 63, 66, 82, 90, 93, 103, 117, 127, 135, 143, 152, 166, 174, 186, 188, 198, 205, 210, 213, 219, 226, 231, 232, 242, 246, 254, 262, 269, 285], "ζ = 1": [20, 25, 33, 35, 37, 42, 44, 53, 62, 70, 81, 81, 90, 113, 122, 132, 140, 150, 174, 174, 179, 187, 188, 207, 217, 219, 222, 228, 236, 239, 251, 263, 269, 279, 283, 293]}, "(0, 0, ζ)": {"ζ = 0": [0, 0, 0, 9, 33, 42, 44, 50, 61, 70, 72, 73, 93, 94, 109, 117, 145, 145, 156, 179, 187, 189, 198, 211, 219, 224, 228, 234, 235, 242, 250, 264, 269, 274, 281, 297], "ζ = 1/4*": [-11, 13, 17, 21, 31, 41, 44, 46, 63, 68, 72, 75, 89, 94, 108, 120, 145, 145, 151, 179, 189, 189, 198, 212, 219, 224, 227, 235, 235, 242, 251, 265, 269, 274, 282, 296], "ζ = 1/2": [-14, 22, 22, 25, 34, 39, 44, 48, 55, 71, 71, 77, 85, 94, 107, 123, 144, 145, 148, 179, 189, 190, 197, 213, 219, 224, 227, 235, 236, 241, 251, 266, 269, 273, 283, 295]}}, "density_of_states": {"bin_width_cm-1": 20, "percent_of_modes": [1, 7, 12, 9, 7, 4, 5, 5, 5, 10, 9, 11, 6, 6, 3], "percent_imaginary": "<0.1"}, "mean_frequency_cm-1": null, "zero_point_energy_meV_per_atom": null, "vibrational_entropy_J_per_K_mol_atoms": null, "isochoric_heat_capacity_J_per_K_mol_atoms": null}, "structure": {"cell": {"a": 13.95, "b": 4.025, "c": 11.572, "beta": 102.98}, "sites": [["Sr", "2a", 0, 0, 0], ["Bi", "2a", 0.1485, 0, 0.4674], ["Bi", "2a", 0.2497, 0, 0.8687], ["Bi", "2a", 0.4378, 0, 0.5933], ["Bi", "2a", 0.7695, 0, 0.198], ["S", "2a", 0.0708, 0, 0.6774], ["S", "2a", 0.1468, 0, 0.2313], ["S", "2a", 0.3769, 0, 0.0832], ["S", "2a", 0.5137, 0, 0.4023], ["S", "2a", 0.6483, 0, 0.9776], ["S", "2a", 0.808, 0, 0.4601], ["S", "2a", 0.8453, 0, 0.7809]], "relaxed_in": "r²SCAN+rVV10", "starting_structure": "a calculated one from the Alexandria database"}, "ground_state": {"method": "r²SCAN+rVV10", "program": "our DFT code", "energy_above_hull_meV_per_atom": 36, "magnetic_order": "none"}, "notes_on_the_results": {"notes": ["There are imaginary modes at 1 of the 6 wavevectors that were calculated. The lowest calculated mode is 14i cm⁻¹ at q = (0, 0, 1/2). It has 80% of its kinetic energy on Bi and 15% on S, and moves the atoms mostly along b. Bi moves furthest. So the crystal would probably distort at 0 K, unless zero-point motion prevents it. Heat can make such a structure stable, which harmonic phonons can't show.", "The sums over the modes don't count as values, since they need every mode to be real. With every imaginary mode taken as a real one of the same size, the sums over the zone give a mean frequency of 153 cm⁻¹, a zero-point energy of 28.4 meV per atom, and at 298 K an entropy of 38.4 and a heat capacity of 23.6 J/(K·mol of atoms)."]}, "run_times": {"this_property": ["Our DFT code, r²SCAN+rVV10 single point (12 atoms, 96 k-points): 26 s on 4 vCPUs (AMD EPYC).", "Our DFT code, r²SCAN+rVV10 single point, 192 runs: from 8 s (12 atoms, 96 k-points) to 58 s (24 atoms, 48 k-points) on 16 vCPUs, summing to 71 min.", "Our DFT code, r²SCAN DFPT permittivity and Born charges with their ground state (12 atoms, 80 k-points, 240-point k-mesh for the density and further k-points of its own for the field's response): 4.9 min on 4 vCPUs (AMD EPYC 9R45).", "phonopy, phonon spectrum and thermal properties from given force constants (12 atoms): 5 s on 4 vCPUs (AMD EPYC).", "phonopy, phonon density of states from given force constants (12 atoms): 2 s on 4 vCPUs (AMD EPYC).", "phonopy, phonon dispersion from given force constants (12 atoms): 2 s on 4 vCPUs (AMD EPYC).", "Together these used 19 vCPU-hours."]}}